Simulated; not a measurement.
{"formula": "Na4Cu2S3", "space_group": "I4_1/a", "property": "Bader charges", "method": {"name": "r²SCAN, with Bader's analysis of the density", "program": "our DFT code", "known_error": "In our tests on over 100 crystals, our DFT code's and VASP's mean charges of an element differed by 0.01 e in the median, and by about 0.3 e at most, in perchlorates, where our DFT code's match a calculation with all the electrons."}, "notes": ["Sites are numbered by element in the order of the structure's list, and are given only where an element's atoms differ by 0.05 e or more.", "A Bader charge is not an oxidation state: in a salt it's usually smaller, and in an alloy it also counts how the atoms share the space.", "Our own script averages the atoms' charges, and gives any maximum of the density on a bond between two like atoms of a non-metal or metalloid to those atoms.", "The remaining notes are on the crystal's structure and ground state.", "r²SCAN puts Cu's and Ag's filled d levels too high, so such a compound's gap is typically 0.6 to 1.1 eV too narrow, and can close."], "values": {"mean_charges_e": {"Na": 0.85, "Cu": 0.25, "S": -1.3}, "charges_of_unlike_sites_e": {"S1": -1.37, "S2": -1.37, "S3": -1.15}, "mean_basin_volumes_Å3": {"Na": 10.1, "Cu": 22.6, "S": 38.5}}, "structure": {"origin_choice": 2, "cell": {"a": 9.443, "c": 36.339}, "sites": [["Na", "4a", 0, 0.25, 0.125], ["Na", "4b", 0, 0.25, 0.625], ["Na", "8e", 0, 0.25, 0.0324], ["Na", "8e", 0, 0.25, 0.3665], ["Na", "8e", 0, 0.25, 0.4619], ["Na", "16f", 0.205, 0.0041, 0.7108], ["Na", "16f", 0.2433, 0.0003, 0.8683], ["Cu", "16f", 0.1064, 0.0975, 0.5462], ["Cu", "16f", 0.1197, 0.4085, 0.9562], ["S", "16f", 0.0133, 0.486, 0.0824], ["S", "16f", 0.0169, 0.0124, 0.4136], ["S", "16f", 0.055, 0.4915, 0.7444]], "relaxed_in": "r²SCAN", "starting_structure": "a calculated one from the Materials Project"}, "ground_state": {"method": "r²SCAN", "program": "our DFT code", "energy_above_hull_meV_per_atom": 2, "magnetic_order": "none"}, "run_times": {"this_property": ["Our DFT code, r²SCAN single point with Bader charges (72 atoms, 25 k-points): 83 s on 16 vCPUs (Intel Xeon)."]}}